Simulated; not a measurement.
{"formula": "Sr2PtAs2", "space_group": "C2/m", "property": "electric field gradients and quadrupole couplings", "method": {"name": "r²SCAN+rVV10", "program": "dft", "known_error": "In our tests on 74 crystals, 83 quadrupole couplings of various elements lay typically 10% from the measured ones, and within 25% four times in five, though small ones can be far off."}, "notes": ["The gradients are for atoms at rest. Vzz is the tensor's principal value of largest size. A coupling is the size of eQVzz/h, for the isotope's tabulated quadrupole moment Q (Stone, IAEA, INDC(NDS)-0833, 2021). A site's number counts its element's sites in the structure's order.", "Spin–orbit coupling is left out, which can move the gradients at and beside Pt. In our tests it moved some heavy elements' by next to nothing, and Bi's in Bi₂Se₃ by over half."], "caution": "Some of these results are doubtful; see the notes after them.", "values": {"sites": {"Sr1": {"Vzz_1e21_V_per_m2": -4.05, "asymmetry": 0.51, "isotope": "87Sr", "quadrupole_coupling_size_MHz": 29.9, "highest_NQR_line_MHz": 4.87}, "Sr2": {"Vzz_1e21_V_per_m2": -2.31, "asymmetry": 0.61, "isotope": "87Sr", "quadrupole_coupling_size_MHz": 17.1, "highest_NQR_line_MHz": 2.75}, "Pt": {"Vzz_1e21_V_per_m2": null}, "As1": {"Vzz_1e21_V_per_m2": 16.0, "asymmetry": 0.63, "Vzz_axis": "towards a neighbouring As", "isotope": "75As", "quadrupole_coupling_size_MHz": 120, "highest_NQR_line_MHz": 63.9}, "As2": {"Vzz_1e21_V_per_m2": -8.98, "asymmetry": 0.12, "Vzz_axis": "at 82° to its shortest bond (to Pt)", "isotope": "75As", "quadrupole_coupling_size_MHz": 67.5, "highest_NQR_line_MHz": 33.8}}}, "structure": {"cell": {"a": 11.553, "b": 4.211, "c": 11.179, "beta": 110.49}, "sites": [["Sr", "4i", 0.0831, 0, 0.3991], ["Sr", "4i", 0.3046, 0, 0.8574], ["Pt", "4i", 0.4265, 0, 0.1827], ["As", "4i", 0.0465, 0, 0.914], ["As", "4i", 0.3405, 0, 0.3571]], "relaxed_in": "r²SCAN+rVV10", "starting_structure": "a calculated one from the Alexandria database"}, "ground_state": {"method": "r²SCAN+rVV10", "program": "dft", "energy_above_hull_meV_per_atom": 44, "magnetic_order": "none"}, "notes_on_the_results": {"notes": ["In 10²¹ V/m², Vzz comes out as +28.4 (asymmetry 0.73) at Pt. That isn't given as a value, since it's what is left of large parts that cancel, on which our codes have disagreed.", "By Löwdin's projections, As1's p orbital along the axis of Vzz holds 1.01 electrons, and the two across it 1.30 each on average; As2's p orbital along the axis of Vzz holds 1.39 electrons, and the two across it 1.27 each on average. These counts move charge from anions to cations, so they compare only between sites with like neighbours, and to about 0.03 electron. In our tests such counts followed large changes of a gradient, but not always those of about 10%.", "At Sr1 and Sr2, a coarser mesh of k-points may change the gradient by up to a quarter, or by 0.04 × 10²¹ V/m² where it is small."]}, "run_times": {"this_property": ["r²SCAN+rVV10 single point with electric field gradients, 2 runs (10 atoms): 22 s (800 k-points) and 38 s (1,600 k-points) on 16 vCPUs (AMD EPYC).", "r²SCAN+rVV10 single point (10 atoms, 400 k-points): 14 s on 16 vCPUs (AMD EPYC).", "Together these used 20 vCPU-minutes."]}}